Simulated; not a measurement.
{"formula": "Na3VCl6", "space_group": "C2", "property": "magnetocrystalline anisotropy and orbital moments", "method": {"name": "r²SCAN with spin–orbit coupling, in the projected form, by second variation", "program": "dft", "known_error": "Our tests hardly cover such a crystal, and so don't give its error. r²SCAN has no unique form for spins that can tilt. On 60 random magnets with small cells, in the DFT code but with older PAW data and coarser k-meshes, the spin–orbit part in its multicollinear form, which we trust less, differed from the projected form's by a median of 21%, and had the other sign for 6. In the projected form, second variation came within 10% of self-consistent runs for 56 of the 58 of those that had both."}, "notes": ["These values belong to the calculated collinear order, which may well not be the real one, and another order would have others.", "The anisotropy is for 0 K, and includes the dipolar energy. We haven't tested the orbital moments against measurements.", "The remaining notes are on the crystal's structure and ground state.", "In our tests on five chlorides and bromides, the gap in r²SCAN with a U was up to 1.5 eV too narrow.", "r²SCAN+U+rVV10 can choose the wrong magnetic order, or give one to a crystal that really has none."], "caution": "Some of these results are doubtful; see the notes after them.", "values": {"anisotropy_constant_MJ_per_m3": 0.0024, "anisotropy_energy_meV_per_magnetic_atom": 0.0035, "hard_axis": "[0.32 0 1]", "direction_is_clear_of_the_known_error": false, "spin_magnetisation_T": 0.1, "orbital_moments_μB": {"spins along [1 0 0.03]": {"V": -0.036}, "spins along b": {"V": -0.035}}}, "structure": {"cell": {"a": 6.736, "b": 11.388, "c": 6.604, "beta": 110.66}, "sites": [["Na", "2a", 0, 0, 0], ["Na", "2a", 0, 0.3279, 0], ["Na", "2b", 0, 0.8422, 0.5], ["V", "2a", 0, 0.6613, 0], ["Cl", "4c", 0.2232, 0.8103, 0.2266], ["Cl", "4c", 0.2131, 0.6633, 0.7753], ["Cl", "4c", 0.2281, 0.512, 0.2268]], "relaxed_in": "r²SCAN+U+rVV10 (U = 1 eV on V)", "starting_structure": "a calculated one, made by putting other elements into a structure from the Materials Project or the Crystallography Open Database and relaxing it with the learned potential PET-OMat"}, "ground_state": {"method": "r²SCAN+U+rVV10", "program": "dft", "energy_above_hull_meV_per_atom": 20, "magnetic_order": "ferromagnetic", "kind_of_order_is_decided_in_this_method": false}, "notes_on_the_results": {"notes": ["These values may be far off, even in sign, since it is an insulator whose V has 2 of one spin's d orbitals, and none of the other's, over 80% full.", "Spin–orbit coupling is added to the collinear state by second variation. In r²SCAN the spin moments within atomic spheres are V 1.74 μB. This calculation leaves out the U, so its moments and gap differ from the ground state's. Without spin–orbit coupling, and on a rough k-mesh, the gap is about 0.9 eV.", "The easiest direction comes out as [1 0 0.03]. Spins along b cost 0.0035 meV per magnetic atom more, and along [0.32 0 1], the hardest, 0.1696. The barrier between the first two is K = 0.0024 MJ/m³. K is less than semilocal functionals usually miss by in an insulator, so which direction is easier isn't settled.", "In meV per magnetic atom, the energy along b less that along [1 0 0.03] is made of +0.0034 from spin–orbit coupling in second variation and +0.0001 from the dipolar fields between the atoms (without a sample's shape). Half the change in each element's spin–orbit energy is Na +0.0000, V +0.0034, Cl +0.0000. That splits what two elements cause together equally between them, and would add up to the first part if second order were exact.", "Orbital moments are means over a site's atoms, projected on orthogonalised (Löwdin) atomic orbitals, in second variation, and positive where parallel to the atom's spin.", "The anisotropy field 2|K|/M would be 0.061 T and the hardness 0.56, but no field, magnetic hardness or energy product is given as a value, since K's sign isn't settled.", "The dipolar part is summed over the spin density of the run without spin–orbit coupling. It leaves out each atom's field on itself, taking an atom to be all the points that lie nearest to it.", "In its projected form, r²SCAN sees the spin density only along the direction that is being tested, so a tilt of the spins away from that direction has no exchange field.", "The finest k-mesh has 512 points, with a smearing of 0.05 eV. The directions are compared by their free energies at that smearing. The PAW data and the cutoff, of 429 eV, are the defaults of the DFT code.", "The remaining notes are on the crystal's structure and ground state.", "Another structure of this formula, one built by analogy in space group P-31c, lies 13 meV per atom below the crystal.", "The magnetic order is undecided, since the lowest states are too close to rank with confidence.", "The gap depends on the order: in r²SCAN+U+rVV10 and on the same k-points, another state, with opposed spins and no net moment, has a gap that is 0.16 eV wider."]}, "run_times": {"this_property": ["r²SCAN single point, 2 runs (10 atoms, spin-polarised): 24 s (36 k-points) and 30 s (4×4×4 k-mesh) on 4 vCPUs (Intel Xeon).", "NumPy and SciPy, dipolar sum over the spin density: 7 s on 4 vCPUs (Intel Xeon).", "r²SCAN single point with force-theorem magnetic anisotropy, continued from the converged state (10 atoms, 4×4×4 k-mesh, 8×8×8 k-mesh for the non-self-consistent bands, spin-polarised): 2.4 min on 4 vCPUs (Intel Xeon).", "Together these used 14 vCPU-minutes."]}}